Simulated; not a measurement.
{"material": "A free film of rutile (P4₂/mnm) GeO2 with (110) faces, 4 layers of cations thick, in a 2×1 cell, at its crystal's own lattice, with 1 × (H2O taken up) on each face of the cell", "series": ["A free film of a compound in the phase rutile (P4₂/mnm) with (110) faces, 4 layers of cations thick, in a 2×1 cell, at its crystal's own lattice, with 1 × (H2O taken up) on each face of the cell. What changes is the compound.", "A free film of rutile (P4₂/mnm) GeO2 with (110) faces, 4 layers of cations thick, in a 2×1 cell, at its crystal's own lattice, with n × (H2O taken up) on each face of the cell. What changes is the number n.", "A free film of rutile (P4₂/mnm) GeO2 with (110) faces, 4 layers of cations thick, in a 2×1 cell, at its crystal's own lattice, with both faces ended alike. What changes is the ending."], "method": "Plane-wave PAW DFT in VASP 6.6.1, with static nuclei and a 600 eV cutoff, on a neutral periodic film of Ge16O34H4 with 14 Å of vacuum and a dipole correction. It was cut from the crystal's r²SCAN+rVV10 structure (indexed on a cell of 4.404, 4.404 and 2.875 Å at 90.0°, 90.0° and 90.0°), with a face of 5.749 × 6.228 Å at 90.0°. Energies are on a 3×3 k-mesh. Levels are on a 3×4 one with Γ, which can miss a band's edge, and so are HSE06's energies, as differences from r²SCAN+rVV10's. One-shot HSE06 is HSE06's energy and levels on r²SCAN+rVV10's orbitals, without self-consistency. There is no vibrational energy, substrate or electrode. The learned potential PET-MAD, with an electrostatic term of ours, relaxed 453 arrangements of a face on 1 cut of the crystal, with the inside held, and then 48 whole films. It also relaxed 3 starts made from the forms that like films take at another thickness or strain, in a smaller cell or in a like compound. With steps from PET-MAD, r²SCAN+rVV10 relaxed 3 structures, and this is the lowest that keeps the phase. The others ended +0.10 and +0.18 eV from it. No larger cell was searched, and no other phase unless this film or a like one fell into it. Its cations were cut only as they can be in the face's smallest cell. Every atom was free, with no symmetry. The other functionals' values are single points on that structure and on its crystal's. By our own marks, a film keeps its phase if at most a twentieth of its middle layers' bonds break, as few are new, and as vectors they lie within 0.35 Å of the crystal's on average. A bond that moves by over 1.2 Å counts as broken.", "known_errors": ["r²SCAN+rVV10's adsorption energies of water, with no vibrations, against 10 heats measured on oxides' powders: 39% off on average (our mark is 25%), and 10 are too large in size; the changes between them are 59% off (mark 50%), and 26 of 33 go the right way. This missed our marks.", "r²SCAN+rVV10's adsorption energies of water and ammonia, with no vibrations, against 6 from thermal desorption off single faces of TiO2 and MgO: 24% off on average (our mark is 25%), and 5 are too large in size; the changes between them are 40% off (mark 50%), and 6 of 6 go the right way. This met our marks.", "r²SCAN+rVV10's surface energies with water, against 7 measured on powders: 62% off on average (our mark is 25%), and 0 are too large in size; the changes between them are 92% off (mark 50%), and 13 of 17 go the right way. This missed our marks.", "The crystals' ionisation energies in HSE06, one-shot or self-consistent, against 9 from photoemission on oxides and GaN: 7% off on average (our mark is 10%), and 3 are too large in size; the changes between them are 71% off (mark 50%), and 24 of 27 go the right way. This missed our marks.", "A search with twice the effort, from another seed, found a lower form, by over 0.02 J/m², in 3 of 34 films with an ending or moved ions that keep their phase. The largest gain was 0.09 J/m², or 8% of their mean surface energy.", "The records give the forms so found, but a film with no such start may have missed as much.", "With hydrogen on the faces, the levels depend on which of several nearly tied arrangements is lowest. In 33 of our first 94 watered films with several forms, those within 0.1 eV of each other differed by over 0.5 eV in the vacuum's step, and by up to 1.9 eV, or 30% of an ionisation energy.", "In PBEsol, Quantum ESPRESSO's energies for each area differ from VASP's by 1.1% on average, in 82 of our bare films.", "On average over the 15 of our bare GeO2 films that had both, one-shot HSE06 differs from self-consistent HSE06 by 0.5% in the energy for each area, +0.01 eV (+0.1%) in the ionisation energy and -0.02 eV (-0.6%) in the gap."], "thickness_at_the_crystal's_density_nm": 1.25, "r²SCAN+rVV10_phase": "Of the 60 bonds that its middle has as cut, it has broken 0, and it has made 0 new. As vectors they lie 0.07 Å from the crystal's. The coordination there is 6.0. So it keeps its phase.", "energies": {"about": "The film's energy over that of its crystal and the gases, for the area of its two faces, so it's their mean. The cell takes up 2 H2O, as free molecules at 0 K.", "surface_energy_J_per_m2": {"r²SCAN+rVV10": 0.714, "r²SCAN": 0.525, "PBEsol": 0.409, "LDA": 0.489, "one-shot HSE06": 0.475, "spread_as_percent_of_the_main_value": 43}, "the_compound's_usual_phase": "rutile (P4₂/mnm)", "the_film's_energy_over_that_phase's_crystal_and_the_gases_meV_per_cation": {"r²SCAN+rVV10": 199.4, "r²SCAN": 146.8, "PBEsol": 114.3, "LDA": 136.5, "one-shot HSE06": 132.6}, "coverage": "2.79 × (H2O taken up) per nm²", "energy_of_the_change_from_the_bare_film_eV": {"for": "each (H2O taken up)", "r²SCAN+rVV10": -1.585, "r²SCAN": -1.412, "PBEsol": -1.318, "LDA": -1.761, "one-shot HSE06": -1.234, "methods_agree_on_the_sign": "yes"}}, "r²SCAN+rVV10_stress": {"about": "The film's stress beyond its crystal's, as the mean of its two faces. It's positive where a face would shrink, and x is along the cell's first axis.", "surface_stress_N_per_m": {"xx": 2.36, "yy": -0.04, "xy": 0.0}}, "levels_eV": {"the_top's_vacuum_over_the_bottom's": {"r²SCAN+rVV10": 0.0, "r²SCAN": 0.0, "PBEsol": 0.0, "LDA": 0.0}, "about_the_edges": "Against the vacuum beside each face. The film's own edges are its last filled and first empty levels, wherever in the film they lie. The crystal's edges are those of the bulk, placed by the mean potential at the middle layers' cations, so they leave out surface states and confinement.", "the_film's_own_edges": {"r²SCAN+rVV10": {"top": {"ionisation_energy": 7.27, "electron_affinity": 4.74}, "bottom": {"ionisation_energy": 7.27, "electron_affinity": 4.75}, "gap": 2.52}, "one-shot HSE06": {"top": {"ionisation_energy": 8.17, "electron_affinity": 4.43}, "bottom": {"ionisation_energy": 8.17, "electron_affinity": 4.43}, "gap": 3.74}}, "the_crystal's_edges": {"r²SCAN+rVV10": {"top": {"ionisation_energy": 7.37, "electron_affinity": 4.91}, "bottom": {"ionisation_energy": 7.37, "electron_affinity": 4.91}, "gap": 2.46}, "one-shot HSE06": {"top": {"ionisation_energy": 8.27, "electron_affinity": 4.59}, "bottom": {"ionisation_energy": 8.27, "electron_affinity": 4.59}, "gap": 3.68}}, "change_in_the_crystal's_ionisation_energy_from_the_bare_film_as_the_faces'_mean": {"r²SCAN+rVV10": -1.17, "one-shot HSE06": -1.16, "methods_agree_on_the_sign": "yes"}}, "r²SCAN+rVV10_structure": {"about": "Coordinations are Hoppe's effective ones, with their weighted bond lengths. An anion's charge is Bader's, with its hydrogens'. A face's anions are those down to 1.2 Å under its outer layer of cations.", "space_group_within_0.05_A": "P2", "its_cut_leaves_two_like_faces": true, "the_crystal": {"coordination": 6.0, "bond_A": 1.887, "bader_charge_e": 2.6, "anions": ["8 O on 3 cations at 1.89 Å, -1.30 e"]}, "layers_of_cations_from_the_top": {"coordination": [5.6, 6.0, 6.0, 5.6], "bond_A": [1.883, 1.888, 1.888, 1.883], "bader_charge_e": [2.55, 2.59, 2.59, 2.54]}, "spacings_between_them_A": [3.132, 3.123, 3.132], "their_changes_from_the_crystal's_percent": [0.6, 0.3, 0.6], "each_face's_anions_and_any_foreign_ones_inside": {"top": ["1 O on 2 cations at 1.80 Å, -1.23 e", "5 O on 3 cations at 1.90 Å, -1.28 e", "1 OH on 1 cation at 1.83 Å, -0.64 e", "1 OH on 2 cations at 1.93 Å, -0.60 e"], "bottom": ["1 O on 2 cations at 1.80 Å, -1.23 e", "5 O on 3 cations at 1.90 Å, -1.28 e", "1 OH on 1 cation at 1.83 Å, -0.64 e", "1 OH on 2 cations at 1.93 Å, -0.60 e"]}, "cell_A": [[5.749, 0.0, 0.0], [0.0, 6.228, 0.0], [0.0, 0.0, 28.2]], "fractional_positions": {"H": "0.5963 0.4803 0.7511; 0.4994 0.8538 0.7295; 0.4996 0.6469 0.2706; 0.5965 0.0200 0.2489", "O": "0.4850 0.5638 0.7335; 0.5002 0.9929 0.7120; 0.0001 0.9993 0.7097; 0.7544 0.3169 0.6718; 0.2456 0.3156 0.6701; 0.2422 0.6980 0.6642; 0.7592 0.6978 0.6641; 0.5007 0.0135 0.6259; 0.9998 0.0170 0.6220; 0.5006 0.4966 0.5988; 0.9998 0.4924 0.5955; 0.2511 0.8067 0.5571; 0.7493 0.8068 0.5570; 0.2525 0.1961 0.5542; 0.7480 0.1962 0.5541; 0.0004 0.5058 0.5116; 0.5001 0.5069 0.5111; 0.5001 0.9941 0.4889; 0.0004 0.9952 0.4885; 0.7480 0.3048 0.4459; 0.2525 0.3048 0.4458; 0.7494 0.6942 0.4430; 0.2511 0.6942 0.4429; 0.9999 0.0086 0.4046; 0.5006 0.0044 0.4012; 0.9999 0.4836 0.3780; 0.5007 0.4871 0.3741; 0.7593 0.8029 0.3360; 0.2422 0.8027 0.3358; 0.2457 0.1851 0.3299; 0.7545 0.1838 0.3281; 0.0002 0.5015 0.2904; 0.5003 0.5078 0.2880; 0.4853 0.9365 0.2666", "Ge": "0.4992 0.5103 0.6698; 0.2402 0.0064 0.6687; 0.7602 0.0053 0.6687; 0.0006 0.5039 0.6586; 0.5003 0.0017 0.5581; 0.0002 0.0025 0.5558; 0.2552 0.5011 0.5539; 0.7453 0.5013 0.5538; 0.7453 0.9997 0.4462; 0.2552 0.9998 0.4461; 0.0002 0.4985 0.4442; 0.5003 0.4991 0.4420; 0.0007 0.9969 0.3414; 0.7603 0.4954 0.3314; 0.2403 0.4943 0.3313; 0.4994 0.9904 0.3302"}}, "run_times": ["a crystal's r²SCAN+rVV10 relaxation in VASP, with steps from PET-MAD (6 atoms): 347 s on 16 vCPUs (AMD EPYC).", "a search of the faces with the learned potential PET-MAD, 5 runs (24 to 54 atoms): 70 to 340 s each on 16 vCPUs (AMD EPYC, Intel Xeon).", "a film's r²SCAN+rVV10 relaxation in VASP, with steps from PET-MAD, 4 runs (24 to 54 atoms): 463 to 2,665 s each on 16 vCPUs (AMD EPYC).", "relaxations with the learned potential PET-MAD, 2 runs (54 atoms): 28 to 34 s each on 8 vCPUs (AMD EPYC, Intel Xeon).", "a film's single points in VASP, in r²SCAN+rVV10, r²SCAN, PBEsol and the LDA, with Bader's charges by critic2, 2 runs (24 to 54 atoms): 715 to 2,307 s each on 16 vCPUs (AMD EPYC, Intel Xeon).", "a film's one-shot HSE06 single point in VASP, after one in r²SCAN+rVV10 (54 atoms): 1,357 s on 32 vCPUs (AMD EPYC).", "a crystal's single points in VASP, in r²SCAN+rVV10, r²SCAN, PBEsol and the LDA, with Bader's charges by critic2, 2 runs (6 to 12 atoms): 170 to 456 s each on 8 vCPUs (AMD EPYC, Intel Xeon).", "a crystal's one-shot HSE06 single point in VASP, after one in r²SCAN+rVV10, 3 runs (6 to 12 atoms): 287 to 627 s each on 16 vCPUs (AMD EPYC, Intel Xeon).", "a crystal's single points in VASP, in r²SCAN+rVV10, r²SCAN, PBEsol and the LDA, with Bader's charges by critic2 (6 atoms): 267 s on 16 vCPUs (AMD EPYC).", "a film's one-shot HSE06 single point in VASP, after one in r²SCAN+rVV10 (24 atoms): 902 s on 16 vCPUs (AMD EPYC).", "a molecule's r²SCAN+rVV10 relaxation in VASP, and its single points in the other functionals (3 atoms): 457 s on 16 vCPUs (AMD EPYC)."]}